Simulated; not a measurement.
{"formula": "Sn3SbTe2", "space_group": "I4mm", "property": "Mössbauer parameters", "of": {"nucleus": "119Sn"}, "method": {"name": "r²SCAN+rVV10", "program": "dft", "known_error": "In our tests its isomer shifts missed 27 measured ones by 0.12 mm/s on average, and its splittings were typically a quarter off, and too large for tin(II)."}, "notes": ["The parameters are for atoms at rest. Velocities are for the γ ray of 23.87 keV. The splitting has the sign of eQVzz, for the excited level's tabulated quadrupole moment Q of −132 mb (Stone, IAEA, INDC(NDS)-0833, 2021). A site's number counts its element's sites in the structure's order.", "The isomer shift is against CaSnO₃ or SnO₂, from the density at the nucleus by a straight line that is fitted to the measured shifts of 27 sites. How well it ranks similar crystals hasn't been tested.", "Spin–orbit coupling is left out, which can move the gradients at and beside Sn, Sb and Te. In our tests it moved some heavy elements' by next to nothing, and Bi's in Bi₂Se₃ by over half."], "values": {"sites": {"Sn1": {"isomer_shift_mm_per_s": 3.29, "quadrupole_splitting_mm_per_s": 0.18, "Vzz_1e21_V_per_m2": -2.21, "asymmetry": 0, "Vzz_axis": "along c (along its bonds to Sb and Te)"}, "Sn2": {"isomer_shift_mm_per_s": 3.24, "quadrupole_splitting_mm_per_s": 0.69, "Vzz_1e21_V_per_m2": -8.38, "asymmetry": 0, "Vzz_axis": "along c (along its bonds to Sb and Te)"}, "Sn3": {"isomer_shift_mm_per_s": 2.78, "quadrupole_splitting_mm_per_s": -0.95, "Vzz_1e21_V_per_m2": 11.4, "asymmetry": 0, "Vzz_axis": "along c (towards a neighbouring Te)"}}, "mean_isomer_shift_mm_per_s": 3.1}, "structure": {"cell": {"a": 4.39, "c": 19.048}, "sites": [["Sn", "2a", 0, 0, 0], ["Sn", "2a", 0, 0, 0.3256], ["Sn", "2a", 0, 0, 0.6612], ["Sb", "2a", 0, 0, 0.1675], ["Te", "2a", 0, 0, 0.5023], ["Te", "2a", 0, 0, 0.8364]], "relaxed_in": "r²SCAN+rVV10", "starting_structure": "a calculated one from the Alexandria database"}, "ground_state": {"method": "r²SCAN+rVV10", "program": "dft", "energy_above_hull_meV_per_atom": 23, "magnetic_order": "none"}, "notes_on_the_results": {"notes": ["At Sn1, a coarser mesh of k-points changes the quadrupole splitting by 0.02 mm/s.", "By Löwdin's projections, Sn1's valence shell holds 1.82 s and 2.05 p electrons, of which the p orbital along the axis of Vzz holds 0.70 electrons, and the two across it 0.67 each on average; Sn2's valence shell holds 1.81 s and 2.09 p electrons, of which the p orbital along the axis of Vzz holds 0.75 electrons, and the two across it 0.67 each on average; Sn3's valence shell holds 1.69 s and 2.22 p electrons, of which the p orbital along the axis of Vzz holds 0.66 electrons, and the two across it 0.78 each on average. These counts move charge from anions to cations, so they compare only between sites with like neighbours, and to about 0.03 electron. In our tests an imbalance of under 0.2 electron followed the gradient poorly. In a few test crystals an s electron was worth about +3.6 mm/s of shift, and a p electron −0.4."]}, "run_times": {"this_property": ["r²SCAN+rVV10 single point with electric field gradients (6 atoms, 2,352 k-points): 16 s on 16 vCPUs (Intel Xeon).", "r²SCAN+rVV10 single point with electric field gradients (6 atoms, 1,125 k-points): 28 s on 4 vCPUs (AMD EPYC).", "r²SCAN+rVV10 single point (6 atoms, 512 k-points): 30 s on 4 vCPUs (AMD EPYC).", "Together these used 8.1 vCPU-minutes."]}}